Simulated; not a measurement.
{"formula": "LiSm2OsO6", "space_group": "P2_1/c", "property": "orbital make-up of the electronic states", "method": {"name": "r²SCAN, with Löwdin's projections of the states", "program": "our DFT code", "known_error": "In our tests on 61 crystals, our DFT code and VASP agreed within 0.05 eV on a centre and 1 point on a share nine times in ten, but another choice of orbitals often changes a share by 10 to 60% of itself, and typically moves a centre by 0.1 eV, or by 0.3 for an early metal's d and 0.7 for a metal's p."}, "notes": ["Our DFT code projects the states on free atoms' orbitals, made orthogonal by Löwdin's method, and our own script averages over energy, so counts and shares are approximate.", "A shell's centre is the mean energy of the middle 80% of its filled states, over all its element's atoms, and its marks are the means around their 10% and 90% points. Its count includes its share of the bonds, so a formally empty shell has one too.", "What a shell has below the lowest energy that is counted, as in the 2s bands of N, O and F, is left out, so its count can be short.", "Energies are from the valence-band top, and states are counted down to −12 eV. A shell may have gaps between its marks, so its centre is a mean and needn't be a level. Weight in a distant band can pull a mark far out, and the centre too.", "The shares of the highest filled and the lowest empty state are means over any states that are degenerate with them. Those within 0.3 eV can differ, since a flatter band nearby can outweigh that state.", "The rest of the states lies in shells that aren't named, such as most elements' outer s, or in no orbital, as between the atoms. Most metals' empty p shells aren't projected on, so their neighbours' counts and shares take in part of that weight.", "The d shell of Sm is wide enough to take in part of the neighbours' states, so its weight in the filled states can be too high.", "These states are calculated without spin–orbit coupling, which would split Os 5d.", "The remaining notes are on the crystal's structure and ground state.", "Sm is calculated as trivalent, with its 4f electrons held in the core, so their moment and levels are left out. Its PAW file is pslibrary's, regenerated with an added f projector that was set by agreement with VASP.", "Sm's empty 4f level may really lie below the conduction band, and narrow the gap.", "A non-collinear magnetic order, of which none was calculated, may be lower.", "With spin–orbit coupling a gap in r²SCAN is usually too narrow, so it needn't be nearer the real one than the gap without.", "The ground state's values with spin–orbit coupling are our DFT code's without it, plus the changes that VASP finds in r²SCAN, since our DFT code can't add it with our PAW files that hold 4f electrons in the core.", "The magnetic orders were compared without spin–orbit coupling, which is strong on Os, and can change which is lowest.", "r²SCAN can choose the wrong magnetic order, or give one to a crystal that really has none."], "caution": "The crystal's structure or ground state is in some doubt; see the notes after the results.", "structure": {"cell": {"a": 5.367, "b": 5.762, "c": 9.295, "beta": 124.53}, "sites": [["Li", "2a", 0, 0, 0], ["Sm", "4e", 0.2301, 0.0739, 0.7487], ["Os", "2d", 0.5, 0, 0.5], ["O", "4e", 0.1505, 0.1835, 0.4499], ["O", "4e", 0.2669, 0.7097, 0.4442], ["O", "4e", 0.3598, 0.0347, 0.2552]], "relaxed_in": "r²SCAN", "starting_structure": "a calculated one from the Materials Project"}, "values": {"filled_shells": {"Sm 5d": {"electrons_per_atom": 1.2, "centre_eV": -4.16, "lower_mark_eV": -6.3, "upper_mark_eV": -2.0}, "Os 5d": {"electrons_per_atom": 5.3, "centre_eV": -4.53, "lower_mark_eV": -6.5, "upper_mark_eV": -0.3}, "O 2p": {"electrons_per_atom": 4.9, "centre_eV": -3.59, "lower_mark_eV": -6.1, "upper_mark_eV": -1.8}}, "shares_within_0.3_eV_of_the_valence_band_top_percent": {"O 2p": 48, "Os 5d": 46, "Sm 5d": 3, "the rest": 3}, "shares_within_0.3_eV_of_the_conduction_band_bottom_percent": {"Os 5d": 62, "O 2p": 30, "Sm 5d": 5, "the rest": 3}, "shares_of_the_highest_filled_state_percent": {"O 2p": 52, "Os 5d": 44, "Sm 5d": 2, "the rest": 2}, "shares_of_the_lowest_empty_state_percent": {"Os 5d": 64, "O 2p": 27, "Sm 5d": 6, "the rest": 3}}, "ground_state": {"method": "r²SCAN", "program": "our DFT code", "energy_above_hull_meV_per_atom": 0, "magnetic_order_without_4f_moments": "antiferromagnetic"}, "notes_on_the_results": {"notes": ["The remaining notes are on the crystal's structure and ground state.", "The ground state's band edges weren't searched for again with spin–orbit coupling, so its gap with that may be too wide.", "Without a U, the gap in r²SCAN of a compound with moments on an open d shell can be several times too narrow."]}, "run_times": {"this_property": ["Our DFT code, r²SCAN single point with density of states (40 atoms, 4×4×4 k-mesh, 392-point k-mesh for the density of states, spin-polarised): 5.5 min on 16 vCPUs (AMD EPYC)."]}}